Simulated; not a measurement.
{"formula": "K2Li3FeO4", "space_group": "P2_1/c", "property": "band gap and magnetic moments under pressure", "method": {"name": "r²SCAN+U (U = 2.5 eV on Fe), from cells of slightly less and more volume with the shape and atoms relaxed, at 0 K", "program": "dft", "known_error": "In our tests of r²SCAN on nine mostly stiff crystals without moments, the gap's dE/d ln V was on average 1.0 eV from the measured one and its dE/dP 7 meV per GPa, though a soft crystal's error per GPa can be many times that, and those tests say nothing of a magnet's slopes."}, "notes": ["The remaining notes are on the crystal's structure and ground state.", "In our tests on oxides, the gap in r²SCAN with a U missed measured ones by 0.5 eV on average, and was about as often too wide as too narrow.", "r²SCAN+U can choose the wrong magnetic order, or give one to a crystal that really has none."], "caution": "Some of these results are doubtful; see the notes after them.", "structure": {"cell": {"a": 5.546, "b": 8.745, "c": 10.975, "beta": 111.3}, "sites": [["K", "4e", 0.2019, 0.007, 0.3605], ["K", "4e", 0.2182, 0.2257, 0.6081], ["Li", "4e", 0.1194, 0.7386, 0.7007], ["Li", "4e", 0.1256, 0.0079, 0.9286], ["Li", "4e", 0.404, 0.5349, 0.2967], ["Fe", "4e", 0.4001, 0.712, 0.563], ["O", "4e", 0.2426, 0.549, 0.6225], ["O", "4e", 0.2418, 0.1763, 0.8553], ["O", "4e", 0.265, 0.6895, 0.3791], ["O", "4e", 0.2803, 0.6063, 0.1154]], "relaxed_in": "r²SCAN+U (U = 2.5 eV on Fe)", "starting_structure": "a calculated one from the Materials Project"}, "values": {"gap_slope_with_pressure_meV_per_GPa": -8.8, "gap_slope_with_log_volume_eV": 0.55, "least_direct_gap_slope_with_log_volume_eV": 0.55, "log_moment_slope_with_log_volume": 0.02, "hydrostatic_bulk_modulus_GPa": 62.4}, "ground_state": {"method": "r²SCAN+U", "program": "dft", "energy_above_hull_meV_per_atom": 0, "band_gap_eV": 3.45, "magnetic_order": "antiferromagnetic"}, "notes_on_the_results": {"notes": ["With 2% less and more volume (steps of 0.02 in ln V), and the shape and atoms relaxed, in the same magnetic order, the pressure changes by +1.31 and −1.19 GPa, which is a bulk modulus of 62.4 GPa. Each 1% of volume changes a by 0.30%, b by 0.42% and c by 0.28%, and the angles too.", "The r²SCAN+U gap changes by −12 meV when squeezed and by +10 meV when stretched, so dE/d ln V is 0.55 eV and dE/dP is −8.8 meV per GPa.", "The gap stays direct, so the least direct gap has nearly the same slope.", "The integral of the spin density's size, which is 0.51 μB per atom, changes by −0.04% when squeezed and by +0.04% when stretched, so d ln m/d ln V is 0.02.", "A slope of under 1 eV in the volume is within the method's error, so even its sign is unsure."]}, "run_times": {"this_property": ["r²SCAN+U relaxation in a fixed cell, 9 runs (40 atoms, 84 k-points, spin-polarised): from 63 s (1 step) to 2.7 min (4 steps) on 16 vCPUs (AMD EPYC), summing to 18 min.", "r²SCAN+U single point with band energies, 3 runs (40 atoms, 84 k-points, spin-polarised): from 70 s (bands at 27 k-points) to 89 s (bands at 56 k-points) on 16 vCPUs (AMD EPYC), summing to 3.9 min.", "Together these used 5.7 vCPU-hours."]}}